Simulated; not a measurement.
{"formula": "TlAu(IO3)4", "space_group": "C2", "property": "band gap", "method": {"name": "HSE06, without phonons or spin–orbit coupling, but for the values that name the coupling", "program": "dft", "known_error": "In our tests on 150 semiconductors to which it gave 1 to 4 eV, HSE06 missed the measured gap by 0.3 eV on average, and was up to about 1 eV too narrow in ionic ones."}, "notes": ["The change that spin–orbit coupling makes to the gap is from HSE06 made self-consistent with it.", "In our tests on five halides of Tl or Pb, HSE06's gap with the coupling was 0.4 to 1.0 eV narrower than the measured one.", "Coordinates of k are in the reciprocal axes of the conventional cell."], "values": {"band_gap_eV": 3.16, "gap_type": "indirect", "valence_top_at": "zone-boundary point k = (1, 0, 0)", "conduction_bottom_at": "zone-boundary point k = (1, 0, −0.5)", "least_direct_gap_eV": 3.2, "least_direct_gap_at": "zone-boundary point k = (1, 0, 0)", "band_gap_with_spin_orbit_eV": 3.22, "least_direct_gap_with_spin_orbit_eV": 3.26}, "structure": {"cell": {"a": 13.696, "b": 5.499, "c": 8.434, "beta": 109.26}, "sites": [["Tl", "2a", 0, -0.0046, 0], ["Au", "2b", 0, 0.1844, 0.5], ["I", "4c", 0.1525, 0.4906, 0.3427], ["I", "4c", 0.1794, 0.4434, 0.8323], ["O", "4c", 0.0271, 0.5733, 0.2014], ["O", "4c", 0.1028, 0.1651, 0.7291], ["O", "4c", 0.1159, 0.1808, 0.406], ["O", "4c", 0.153, 0.6536, 0.5283], ["O", "4c", 0.201, 0.8526, 0.1956], ["O", "4c", 0.2007, 0.3199, 0.0394]], "relaxed_in": "r²SCAN", "starting_structure": "a guess, made by putting other elements into another crystal's structure, and relaxing or resizing it with learned potentials"}, "ground_state": {"method": "r²SCAN", "program": "dft", "energy_above_hull_meV_per_atom": 0, "band_gap_eV": 2.22, "band_gap_with_spin_orbit_eV": 2.26, "magnetic_order": "none"}, "run_times": {"this_property": ["HSE06 single point with band energies, 2 runs (18 atoms): 20 s (15 k-points, bands at 2 k-points) and 39 s (36 k-points, bands at 3 k-points) on 16 vCPUs (Intel Xeon).", "HSE06+SOC single point with band energies (18 atoms, 15 k-points, bands at 2 k-points): 87 s on 32 vCPUs (Intel Xeon).", "Together these used 62 vCPU-minutes."]}}